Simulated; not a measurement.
{"formula": "LaMnO3", "space_group": "C2/c", "property": "magnetic ground state among collinear orders", "method": {"name": "r²SCAN+U (U = 1.7 eV on Mn)", "program": "dft", "known_error": "On oxides and halides with a U in our tests, it told rightly whether a magnet has a net moment or is an antiferromagnet in 158 of 184, missed measured ordered moments by 0.3 μB on average, and gave an order to 10 of 11 that really have none. Its competing phases and elements may have used any of our builds. Put on one zero, their energies agreed within 0.13 meV per atom in nine of ten, but about one magnetic run in fifty ended in another state."}, "notes": ["The moments are spins alone, and a site's is that within a sphere whose radius is about 0.4 of its atom's shortest bond.", "The polarisation is averaged over about 0.1 eV."], "caution": "Some of these results are doubtful; see the notes after them.", "values": {"magnetic_order": "ferromagnetic", "kind_of_order_is_decided_in_this_method": true, "net_moment_μB_per_formula_unit": 4.0, "magnetisation_T": 0.77, "site_moments_μB": {"Mn": 3.46}, "spin_polarisation_at_fermi_level_percent": 100, "whole_band_gap_of_the_insulating_spin_eV": 4.27, "list_of_orders_from_another_structure_or_filling": [{"order": "parallel spins", "energy_meV_per_magnetic_atom": 0}, {"order": "spins opposed in 1/6 of the Mn–Mn pairs at 3.92 Å and 1/3 at 5.51 Å", "energy_meV_per_magnetic_atom": 43}, {"order": "spins opposed in 1/3 of the Mn–Mn pairs at 3.92 Å and 2/3 at 5.51 Å", "energy_meV_per_magnetic_atom": 127}, {"order": "spins opposed in half of the Mn–Mn pairs at 3.92 Å and all at 5.51 Å", "energy_meV_per_magnetic_atom": 129}, {"order": "spins opposed in all of the Mn–Mn pairs at 3.92 Å and none at 5.51 Å", "energy_meV_per_magnetic_atom": 529}]}, "measured": ["Measured on LaMnO3 (orthorhombic, Pnma): ordered moment 3.87 μB (for Mn).", "Measured on LaMnO3 (perovskite, Pnma): ordered moment 3.9 μB (for Mn).", "Measured on LaMnO3 (Pnma): ordered moment 3.7 μB (for Mn)."], "structure": {"cell": {"a": 9.54, "b": 5.587, "c": 5.522, "beta": 124.75}, "sites": [["La", "4e", 0, 0.2429, 0.25], ["Mn", "4c", 0.25, 0.25, 0], ["O", "4e", 0, 0.672, 0.25], ["O", "8f", 0.2072, 0.0016, 0.697]], "relaxed_in": "r²SCAN+U (U = 1.7 eV on Mn)", "starting_structure": "a calculated one from the Open Quantum Materials Database"}, "ground_state": {"method": "r²SCAN+U", "program": "dft", "energy_above_hull_meV_per_atom": 0}, "notes_on_the_results": {"notes": ["By their coarse meshes of k-points, the list's energies can be several meV off.", "The runs in the list of orders had another structure, spin state or filling of the orbitals than the ground state, so their energies don't measure the coupling of its spins.", "The pairs that O bridges at over 140° are Mn–O–Mn at 3.92 Å (155 to 160°).", "This is the lowest state found from seven collinear starts. The list's distances and energies, per Mn, are from rougher runs with fewer k-points, on the structure to which parallel spins first relaxed. With the two compared states relaxed and with the full k-points, the best other state of short period (spins opposed in 1/3 of the pairs at 3.92 Å and 2/3 at 5.51 Å) lies 49 meV per Mn higher. An order that turns over less often, as with two layers up and two down, or unevenly, as with one spin in four, lies closer to parallel spins, at +38 meV per Mn with the full k-points, but isn't counted as the best other state. The list leaves out further states.", "Parallel spins end 5.3 meV per Mn lower from a later start than from their first one, which may come from another structure, other moments or another filling of the orbitals.", "The electrons with a U may settle in several states, and this is the lowest that a search found in this cell.", "r²SCAN+U can leave a compound of trivalent Mn without a gap, and in another magnetic order, where the real one is an insulating antiferromagnet.", "It is a half-metal, with its gap in the minority spin.", "The crystal comes out as a metal with its U, which suits insulators: a U favours moments, and an order of charges or orbitals that would open a gap can be missed.", "The search for its ground state included starts in which octahedra of Mn had been given a Jahn–Teller distortion, and the lowest state came from those. Other distortions weren't searched for, so the crystal may be unstable against one.", "Only some of the orders were run again on the ground state's own structure, so another may lie closer.", "Its competing phases had fewer starts in their searches, so one with Mn may have a lower state too, which would raise the energy above the hull."]}}